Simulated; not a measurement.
{"formula": "CoPdO4", "space_group": "P2_1/c", "property": "orbital make-up of the electronic states", "method": {"name": "r²SCAN+U (U = 2.3 eV on Co), with Löwdin's projections of the states", "program": "our DFT code", "known_error": "In our tests on eleven compounds of Cr to Ni, VASP's U, which acts on other orbitals than our DFT code's, gave the d states 1 to 9 points more of the valence edge, in one made the lowest empty state another band's, and moved the d states' centre up by up to 0.4 eV and the anion's p down by up to 0.6 in the five where those were compared, while another choice of orbitals often changes a share by 10 to 60% of itself."}, "notes": ["Our DFT code projects the states on free atoms' orbitals, made orthogonal by Löwdin's method, and our own script averages over energy, so counts and shares are approximate.", "A shell's centre is the mean energy of the middle 80% of its filled states, over all its element's atoms, and its marks are the means around their 10% and 90% points. Its count includes its share of the bonds, so a formally empty shell has one too.", "What a shell has below the lowest energy that is counted, as in the 2s bands of N, O and F, is left out, so its count can be short.", "Energies are from the Fermi level, and states are counted down to −12 eV. A shell may have gaps between its marks, so its centre is a mean and needn't be a level. Weight in a distant band can pull a mark far out, and the centre too.", "The U lowers the filled states of the shell that it acts on and raises the empty ones, so these figures depend on its size.", "Densities of states are of both spins, and are converged to about 5%, except beside narrow peaks and in dips. Those at the Fermi level are averaged over about 0.1 eV, so beside a steep edge they take in its tail.", "The rest of the states lies in shells that aren't named, such as most elements' outer s, or in no orbital, as between the atoms. Most metals' empty p shells aren't projected on, so their neighbours' counts and shares take in part of that weight.", "The remaining notes are on the crystal's structure and ground state.", "r²SCAN+U can choose the wrong magnetic order, or give one to a crystal that really has none."], "caution": "The crystal's structure or ground state is in some doubt; see the notes after the results.", "values": {"filled_shells": {"Co 3d": {"electrons_per_atom": 7.0, "centre_eV": -3.25, "lower_mark_eV": -6.1, "upper_mark_eV": -1.1}, "Pd 4d": {"electrons_per_atom": 7.7, "centre_eV": -4.54, "lower_mark_eV": -7.3, "upper_mark_eV": -1.5}, "O 2p": {"electrons_per_atom": 4.8, "centre_eV": -3.8, "lower_mark_eV": -7.0, "upper_mark_eV": -0.9}}, "states_at_the_fermi_level_per_eV_per_atom": 0.49, "mean_states_per_eV_per_atom_in_ranges_from_the_fermi_level": {"−1.5 to 0 eV": 0.61, "−0.3 to 0 eV": 0.48, "0 to 0.3 eV": 0.41, "0 to 1.5 eV": 0.3}, "shares_at_the_fermi_level_percent": {"O 2p": 63, "Co 3d": 20, "Pd 4d": 13, "the rest": 3}, "states_at_the_fermi_level_per_eV_per_atom_of_its_element": {"Co 3d": 0.6, "Pd 4d": 0.39, "O 2p": 0.46}}, "structure": {"cell": {"a": 5.177, "b": 4.516, "c": 5.174, "beta": 110.26}, "sites": [["Co", "2a", 0, 0, 0], ["Pd", "2d", 0.5, 0, 0.5], ["O", "4e", 0.1219, 0.1669, 0.3561], ["O", "4e", 0.3578, 0.6446, 0.6201]], "relaxed_in": "r²SCAN+U (U = 2.3 eV on Co)", "starting_structure": "a calculated one from the Alexandria database"}, "ground_state": {"method": "r²SCAN+U", "program": "our DFT code", "energy_above_hull_meV_per_atom": 99, "magnetic_order": "ferromagnetic"}, "notes_on_the_results": {"notes": ["Within 1.5 eV of the Fermi level the density of states, per eV and atom and averaged over about 0.1 eV, is highest (0.93) at the lower end of that range. Within 1.5 eV of the Fermi level it is lowest (0.030) at +0.70 eV.", "The remaining notes are on the crystal's structure and ground state.", "The electrons with a U may settle in several states, and this is the lowest that a search found in this cell.", "The crystal comes out as a metal with its U, which suits insulators: a U favours moments, and an order of charges or orbitals that would open a gap can be missed."]}, "run_times": {"this_property": ["Our DFT code, r²SCAN+U single point with density of states (12 atoms, 8×8×8 k-mesh, 2,940-point k-mesh for the density of states, spin-polarised): 3.1 min on 16 vCPUs (Intel Xeon)."]}}